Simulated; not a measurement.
{"formula": "BaAl2P2", "space_group": "P2_1/m", "property": "refractive index and optical absorption", "method": {"name": "r²SCAN by independent particles, moved to HSE06's gap, without excitons, local fields, phonons or spin–orbit coupling", "program": "dft", "known_error": "In our tests on 54 crystals with direct gaps over 1.2 eV, it missed the refractive index measured below the gap by 3% on average, while Abbe numbers were about a quarter too high, and absorption near the edge was often only half the measured."}, "notes": ["Coordinates of k are in the reciprocal axes of the conventional cell."], "caution": "Some of these results are doubtful; see the notes after them.", "values": {"refractive_index_at_long_wavelengths": 3.14, "electronic_permittivity": 9.84, "refractive_index_at_589_nm": 3.82, "refractive_index_at_589_nm_by_polarisation": {"at 33° from a": 3.58, "along b": 3.62, "at 36° from c": 4.24}, "birefringence_at_long_wavelengths": 0.129, "birefringence_at_589_nm": 0.657, "abbe_number": null, "onset_of_direct_absorption_at_1_per_μm_eV": 1.1, "onset_above_band_gap_eV": 0.52, "onset_of_direct_absorption_at_10_per_μm_eV": 2.16, "direct_absorption_at_589_nm_per_μm": 6.5, "efficiency_of_an_ideal_solar_cell_0.5_μm_thick_by_direct_absorption_percent": 11.6}, "structure": {"cell": {"a": 9.715, "b": 3.968, "c": 12.589, "beta": 92.52}, "sites": [["Ba", "2e", 0.0545, 0.25, 0.3447], ["Ba", "2e", 0.6502, 0.25, 0.9042], ["Al", "2e", 0.0503, 0.25, 0.9078], ["Al", "2e", 0.262, 0.25, 0.7788], ["Al", "2e", 0.4663, 0.25, 0.3409], ["Al", "2e", 0.6796, 0.25, 0.4652], ["P", "2e", 0.0982, 0.25, 0.0973], ["P", "2e", 0.193, 0.25, 0.59], ["P", "2e", 0.5975, 0.25, 0.1764], ["P", "2e", 0.6803, 0.25, 0.656]], "relaxed_in": "r²SCAN", "starting_structure": "a guess, made by putting other elements into another crystal's structure, and relaxing or resizing it with learned potentials"}, "ground_state": {"method": "r²SCAN", "program": "dft", "energy_above_hull_meV_per_atom": 55, "magnetic_order": "none"}, "notes_on_the_results": {"notes": ["Every transition is moved up by 0.29 eV, which makes the least direct gap 0.78 eV, as in HSE06. The band gap in HSE06 is 0.57 eV, and without phonons nothing is absorbed between the two.", "The transition across r²SCAN's least direct gap, at a point near k = (0.28, 0, 0.21), is weak: its Kane energy 2|p|²/m is 0.04 eV, as a mean over polarisations. The first transition at that point whose mean Kane energy is 1 eV or more lies 2.13 eV higher.", "Direct absorption that is under 1 per μm, but can still matter in a thick piece, begins at the least direct gap of 0.78 eV.", "Some polarisation reaches 1 per μm at 0.85 eV, and at 1.83 eV all of them do, a spread of 0.98 eV. The first polarisation lies nearly perpendicular to the bc plane and the last nearly perpendicular to the ab plane, 78° apart. In between, the strongest absorption falls back to 1.0 per μm, at 0.94 eV.", "Up to 8 eV, the mean ε₂, smoothed by 0.1 eV, has a peak of 16 at 4.0 eV.", "Light of 589 nm lies above the direct gap, so the index there is the real part of a complex one, which we haven't tested and which can change fast with the wavelength. The mean index rises by 0.2722 from 656 to 486 nm, for an Abbe number of 10.4, which doesn't count, since the crystal absorbs at or near those wavelengths.", "Sunlight (AM1.5G) offers 63.7 mA/cm² above the band gap of 0.57 eV, of which a film 500 nm thick on a mirror, with no reflection at its front, absorbs 42.7 by direct transitions. With only the radiative loss of a perfect absorber with that gap, a film's efficiency would be 11.6%.", "The onsets share the error of HSE06's gap. In our tests on 27 semiconductors to which it gave under 1 eV, HSE06 missed the measured gap by 0.2 eV on average.", "The remaining notes are on the crystal's structure and ground state.", "Another structure of this formula, one built by analogy with a form of BaGa₂P₂, in space group P2_1/c, lies 36 meV per atom below the crystal.", "In r²SCAN, a gap as narrow as this crystal's is often half the real one, or less."]}, "run_times": {"this_property": ["HSE06 single point with band energies, 3 runs (20 atoms, 36 k-points): from 22 s (bands at 10 k-points) to 26 s (bands at 5 k-points) on 32 vCPUs (AMD EPYC), summing to 72 s.", "r²SCAN single point with independent-particle optics (20 atoms, 72 k-points, 161 bands, k·p interpolation between the k-points): 38 s on 16 vCPUs (AMD EPYC).", "r²SCAN single point with independent-particle optics (20 atoms, 72 k-points, 1 k-point for the optics, 46 empty bands): 17 s on 16 vCPUs (AMD EPYC).", "Together these used 53 vCPU-minutes."]}}